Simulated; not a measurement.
{"formula": "Sr3Cu2Sc2O5S2", "space_group": "I4/mmm", "property": "relaxed structure and ground state", "method": {"name": "PBE0", "program": "dft", "in_general": "The crystal is relaxed with density functional theory in a plane-wave PAW code, using PBE0, a hybrid functional with a quarter of exact exchange, with spin. DFT starts from a learned potential's guess (PET-MAD or PET-OMat) where that lies near the starting structure, and from the starting structure too where the guess goes far. A few collinear magnetic orders are tried wherever a moment survives, and the relaxation keeps the starting symmetry unless such an order lowers it. All this is at 0 K, for perfectly ordered crystals, without zero-point energy, spin–orbit coupling, a Hubbard U or long-range dispersion forces. Here r²SCAN relaxes each crystal first and searches its magnetic orders. PBE0 then relaxes it again on a coarser k-mesh, and its energy is corrected to the usual mesh by the change that r²SCAN shows between the two. In HSE06, where we tested it, that leaves an error of about 2 meV per atom in an insulator, and up to 20 in a metal. Where both functionals give a crystal no moments and a gap of over 0.15 eV, and r²SCAN shows that the coarser mesh displaces its structure, that is corrected in the same way."}, "values": {"volume_Å3_per_atom": 15.37, "density_g_per_cm3": 4.82, "formation_energy_eV_per_atom": -2.572, "band_gap_eV": 3.75, "least_direct_gap_eV": 3.75, "magnetic_order": "none"}, "structure": {"cell": {"a": 4.066, "c": 26.032}, "sites": [["Sr", "2a", 0, 0, 0], ["Sr", "4e", 0, 0, 0.1438], ["Cu", "4d", 0, 0.5, 0.25], ["Sc", "4e", 0, 0, 0.4241], ["O", "2b", 0, 0, 0.5], ["O", "8g", 0, 0.5, 0.0861], ["S", "4e", 0, 0, 0.3018]], "relaxed_in": "PBE0", "starting_structure": "a measured one from the Crystallography Open Database", "before_relaxation": {"space_group": "I4/mmm", "cell": {"a": 4.076, "c": 25.985}, "sites": [["Sr", "2a", 0, 0, 0], ["Sr", "4e", 0, 0, 0.1431], ["Cu", "4d", 0, 0.5, 0.25], ["Sc", "4e", 0, 0, 0.427], ["O", "2b", 0, 0, 0.5], ["O", "8g", 0, 0.5, 0.087], ["S", "4e", 0, 0, 0.305]]}}, "measured": ["Measured at an unlisted temperature: a = 4.076 Å and c = 25.985 Å (Otzschi et al., Journal of Low Temperature Physics 117, 729, 1999; COD 1521707). The relaxed volume is 0.3% smaller. In the measured cell, the relaxed fractional coordinates put every atom within 0.09 Å of its measured place."], "notes_on_the_results": {"notes": ["Relaxed Sr₃Cu₂Sc₂O₅S₂: space group I4/mmm, 14 atoms in the primitive cell, 15.37 Å³ per atom, 4.82 g/cm³", "Neighbours: Sr1 has 12 O (4 at 2.88 and 8 at 3.03 Å) [SrO₁₂ cuboctahedron]. Sr2 has 4 O at 2.53 Å and 4 S at 3.21 Å. Cu has 4 S at 2.44 Å and 4 Cu at 2.88 Å [CuS₄ tetrahedron]. Sc has 5 O (1 at 1.98 and 4 at 2.05 Å) and 1 S at 3.18 Å [ScO₅ square pyramid]. O1 has 2 Sc at 1.98 Å (180° apart) and 4 Sr at 2.88 Å. O2 has 2 Sc at 2.05 Å (165° apart) and 4 Sr (2 at 2.53 and 2 at 3.03 Å). S has 4 Cu at 2.44 Å, 1 Sc at 3.18 Å and 4 Sr at 3.21 Å. The shortest Sr–Sc distance is 3.37 Å, Sr–Cu 3.43 Å, Sr–Sr 3.74 Å and Sc–Sc 3.95 Å.", "Formation energy: −2.572 eV per atom, from fcc Sr (space group Fm-3m), fcc Cu (space group Fm-3m), hcp Sc (space group P6_3/mmc, ferromagnetic in the lowest state that our search found in PBE0, unlike the real metal), O₂ molecules and orthorhombic S₈ (space group Fddd).", "Magnetism: no moments.", "r²SCAN had relaxed the crystal to 15.33 Å³ per atom.", "Band gap (PBE0): 3.75 eV, direct, at Γ. On this structure r²SCAN's gap is 2.20 eV, and direct."]}, "run_times": {"this_calculation": ["r²SCAN single point, 4 runs (14 atoms): from 4 s (25 k-points) to 14 s (243 k-points) on 4 vCPUs, summing to 33 s.", "r²SCAN relaxation (14 atoms, 49 k-points, 6 steps): 8 s on 4 vCPUs (AMD EPYC).", "PBE0 relaxation (14 atoms, 25 k-points, 5 steps): 51 s on 16 vCPUs (Intel Xeon).", "r²SCAN single point with band energies, 2 runs (14 atoms, 49 k-points): 7 s (bands at 3 k-points) and 14 s (bands at 44 k-points) on 4 vCPUs (Intel Xeon).", "PBE0 single point (14 atoms, 49 k-points): 19 s on 16 vCPUs (AMD EPYC).", "Together these used 23 vCPU-minutes."]}}